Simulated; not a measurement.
{"formula": "Y3Ga5O12", "space_group": "Ia-3d", "property": "the elastic constants, and the bulk, shear and Young's moduli", "method": {"name": "small strains, starting from the crystal as relaxed in PBE+D3", "program": "our DFT code", "run_in": "PBE+D3", "as_run": ["Our DFT code strained the relaxed crystal, in PBE+D3."], "in_general": "The cell is strained slightly along each independent direction, its atoms are relaxed, and the elastic constants are read from the stresses, in the ground state's own method and magnetic order. The moduli are Hill's means for a dense polycrystal at 0 K. They say how a perfect crystal gives at first, and nothing of when it yields or breaks. Our DFT code, VASP or ABINIT gives the forces and stresses, and our own scripts fit the constants to them. Outside our DFT code they also relax the atoms, and they correct VASP's stress for its cutoff."}, "notes": ["Our DFT code strained the relaxed crystal, in PBE+D3."], "structure": {"cell": {"a": 12.335}, "sites": [["Y", "24c", 0.125, 0, 0.25], ["Ga", "16a", 0, 0, 0], ["Ga", "24d", 0.375, 0, 0.25], ["O", "96h", 0.027, 0.0563, 0.6503]], "relaxed_in": "PBE+D3", "starting_structure": "a measured one from the Crystallography Open Database"}, "values": {"bulk_modulus_in_GPa": 161, "shear_modulus_in_GPa": 82, "Young's_modulus_in_GPa": 211}, "notes_on_the_results": {"notes": ["Elastic constants in GPa (atoms relaxed under strains of about 1%): C₁₁ = 263, C₁₂ = 110, C₄₄ = 86.4.", "A polycrystal, by Hill's mean: bulk modulus 161 GPa, shear modulus 82.2 GPa, Young's modulus 211 GPa, Poisson's ratio 0.28."]}, "run_times": {"this_calculation": ["Our DFT code, PBE+D3 relaxation in a fixed cell for the elastic constants, 2 runs (80 atoms, 3×3×3 k-mesh, 6 steps): 87 to 99 s each on 16 vCPUs (AMD EPYC)."]}}